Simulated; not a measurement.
{"step": "CHCO* → CHC* + O*", "face": "Ru(0001)", "about": "Part of a network of reactions for the thermal atomic layer deposition of Ru on itself. The slab was cut from the crystal at rev-vdW-DF2's lattice (a = 2.711, c = 4.276 Å), and is 6.4 Å thick, with its lowest 50% of atoms held. In rev-vdW-DF2's tests of this slab with Cl, CO and an adatom, a finer k-mesh than the energies' moved an energy of adsorption by up to 0.01 eV (0.5%), a wider cell (where the site was the same) by 0.01 eV (0.6%), and more held layers by 0.07 eV (3.3%), where the percentages are of those energies' mean size.", "method": "Plane-wave PAW DFT in our DFT code. rev-vdW-DF2 made the structures and vibrations, from starts that learned potentials proposed, and r²SCAN+rVV10, optB88-vdW and RPBE are single points on those structures. optB88-vdW is close kin to rev-vdW-DF2, so their agreement shows little, and RPBE has no dispersion, so it binds large fragments too weakly. A star marks what is adsorbed. Each fragment is alone in its cell on a clean face, where a film that grows is crowded and rough. Energies are electronic, with no zero-point energy unless they say so. The slab is Ru64, with its lowest 32 atoms held, in a cell of 1.02 nm² by 22.5 Å, with a dipole correction. Its k-mesh is 2×2 shifted for structures and 3×3 shifted for energies, which are extrapolated from a Gaussian smearing of 0.2 eV. Each energy had a search for lower electronic states. rev-vdW-DF2's also tested for a magnet, and the other methods have spin only where it found one. Wavenumbers are with the slab held still, so by the reduced mass the stretch of a bond to one of its atoms is too low, by up to about half where that atom is much the lighter. Reactants and products are each at their lowest found, and apart, from runs that aren't among those timed here. Atoms count as bonded within 1.22 times the sum of their covalent radii plus 0.1 Å, and hollows of different stacking aren't told apart.", "search": "The learned potential PET-MAD began 18 scans and 40 guesses with the bonds half made, and refined the lowest, which it also tried at 24 other places. Another learned potential climbed from 32 copies of the lowest tops. DFT tried 2 of the lowest paths, and a lower one may exist. Moves between sites and conformers are taken to be faster than the step. One calculator jumped between all these structures, which is the likely cause of any warning on its trajectory's energy.", "known_errors": ["Against 15 barriers of small molecules on Ru, Rh, Ir and NiAl, derived from measurements (three are those of functionals that match molecular beams, one of them RPBE), the mean absolute error was 0.41 eV (46% of the mean size) in rev-vdW-DF2, 0.50 (55%) in r²SCAN+rVV10, 0.35 (39%) in optB88-vdW and 0.16 (18%) in RPBE. On average rev-vdW-DF2 put the 7 from the gas 0.56 eV (77%) too low, the 5 splittings on the surface 0.29 eV (31%) too low and the 3 recombinations 0.28 eV (22%) too high. In rev-vdW-DF2, 29 differences between them of over 0.2 eV (0.87 on average) were 58% off, and 86% had the right sign. So rev-vdW-DF2 missed our pass mark (0.2 eV and 25%, with differences under 50% off and 85% right in sign). RPBE met it. Trends between faces are barely tested. No measured case had a halogen, a precursor or a large ligand, or was on Mo or a silicide.", "A random 162 steps were searched again on PET-MAD alone, about three times as hard and from another seed. In rev-vdW-DF2 its top was over 0.1 eV lower (about 14% of a typical barrier) in 24, and that much higher in 11. Only 10 of the lower ones were converged saddles that lead to the products, and those were at most 0.5 eV lower.", "As a test of the program alone, VASP made r²SCAN+rVV10 single points on the same structures for 1099 steps of smaller fragments without spin. Its barriers differed from our DFT code's by a mean 0.004 eV (0.6% of their mean size), and by at most 0.03."], "outcome": "The top is a saddle that was converged on DFT's forces, with a negative curvature along its mode. DFT relaxations from its two sides gave the structures before and after it. Those could stop at 0.05 eV/Å, so either may be a shelf and no true minimum.", "top_above_the_reactants_eV": {"rev-vdW-DF2": 1.3, "r²SCAN+rVV10": 1.39, "optB88-vdW": 1.25, "RPBE": 1.41, "range": "0.16 eV, 12% of their mean size (0.14 eV without RPBE)"}, "reaction_energy_eV": {"rev-vdW-DF2": -0.84, "r²SCAN+rVV10": -0.98, "optB88-vdW": -0.85, "RPBE": -0.65, "range": "0.33 eV, 40% of their mean size (0.14 eV without RPBE)", "signs": "agree"}, "rates": {"about": "By transition-state theory, at kT/h over the highest in free energy of the top and the two sides, with no tunnelling, diffusion or count of equivalent paths. Where two fragments meet, a constant is per site, and is to be multiplied by both coverages. The adsorbate's atoms vibrate harmonically on a rigid slab, with imaginary modes and those under 50 cm⁻¹ raised to that, which understates the entropy of what is loosely bound.", "°C": [200, 300, 400], "forward": {"rev-vdW-DF2_zero_point_change_to_the_top_eV": -0.04, "rev-vdW-DF2_prefactor_over_the_top_at_300_°C_per_s": "3.5e+12", "log10_rate_constant_per_s": {"rev-vdW-DF2": [-0.9, 1.4, 3.1], "r²SCAN+rVV10": [-1.9, 0.7, 2.4], "optB88-vdW": [-0.5, 1.8, 3.4], "RPBE": [-2.1, 0.5, 2.3], "range": [1.6, 1.3, 1.1], "range_without_RPBE": [1.4, 1.1, 1.0]}}, "backward": {"rev-vdW-DF2_zero_point_change_to_the_top_eV": -0.02, "rev-vdW-DF2_prefactor_over_the_top_at_300_°C_per_s": "1.0e+13", "log10_rate_constant_per_s": {"rev-vdW-DF2": [-9.6, -5.6, -2.8], "r²SCAN+rVV10": [-12.0, -7.6, -4.5], "optB88-vdW": [-9.2, -5.3, -2.5], "RPBE": [-8.7, -4.9, -2.2], "range": [3.3, 2.7, 2.3], "range_without_RPBE": [2.8, 2.3, 2.0]}}}, "in_rev-vdW-DF2": {"apart": {"CHCO*": "C to 3 Ru (×2); O to 1 Ru", "CHC*": "C to 3 Ru (×2)", "O*": "O to 3 Ru"}, "along_the_path": {"before": {"eV_against_the_top_on_the_structures_mesh": -1.18, "parting_C3–O4_Å": 1.26, "bonded": "C to 3 Ru (×2); O to 1 Ru"}, "top": {"eV_against_the_top_on_the_structures_mesh": 0.0, "parting_C3–O4_Å": 1.81, "bonded": "C to 2 Ru; C to 3 Ru; O to 2 Ru"}, "after": {"eV_against_the_top_on_the_structures_mesh": -1.82, "parting_C3–O4_Å": 2.98, "bonded": "C to 2 Ru; C to 3 Ru; O to 3 Ru"}}, "at_the_top": {"bonds_to_the_slab_Å": {"C1–Ru(s)": [2.08, 2.23], "C3–Ru(s)": [1.98, 2.09, 2.54], "O4–Ru(s)": [2.03, 2.07]}, "own_bonds_Å": {"C1–H2": 1.09, "C1–C3": 1.39}, "bader_charge_e": -1.15, "bader_charges_e": {"C1": -0.32, "H2": 0.1, "C3": -0.19, "O4": -0.75}, "work_function_eV": {"clean": 5.3, "with_it": 5.26}, "d_band_centre_of_the_bonded_atoms_when_clean_eV": -1.46, "largest_move_of_a_slab_atom_Å": 0.13, "wavenumbers_cm-1": "529i 190 269 295 411 482 491 534 682 939 1251 3082", "structure_Å": "C1 0.00 0.00 1.72; H2 -0.06 -0.60 2.63; C3 -0.48 1.28 1.47; O4 -2.29 1.29 1.62; Ru(s) -1.53 0.09 0.10; Ru(s) 1.28 0.10 0.09; Ru(s) -0.11 2.59 0.04; Ru(s) -2.80 2.50 0.06"}}, "run_times": ["a search for a fragment's poses with the learned potential PET-MAD (68 atoms): 109 s on 16 vCPUs (AMD EPYC).", "a search for a step's saddles with the learned potential PET-MAD (68 atoms): 423 s on 16 vCPUs (AMD EPYC).", "rev-vdW-DF2 search for a saddle and its ends in our DFT code, with the learned potential PET-MAD choosing the steps (68 atoms): 356 s on 16 vCPUs (AMD EPYC).", "rev-vdW-DF2 relaxation of a slab in our DFT code (64 atoms): 29 s on 16 vCPUs (AMD EPYC).", "rev-vdW-DF2 single point on a slab in our DFT code, with a search for lower electronic states, 3 runs (64 to 68 atoms): 16 to 310 s each on 16 vCPUs (AMD EPYC).", "r²SCAN+rVV10 single point on a slab in our DFT code, with a search for lower electronic states, 2 runs (64 to 68 atoms): 130 to 151 s each on 16 vCPUs (AMD EPYC).", "optB88-vdW single point on a slab in our DFT code, with a search for lower electronic states, 2 runs (64 to 68 atoms): 32 to 40 s each on 16 vCPUs (AMD EPYC).", "RPBE single point on a slab in our DFT code, with a search for lower electronic states, 2 runs (64 to 68 atoms): 24 to 34 s each on 16 vCPUs (AMD EPYC).", "searches for saddles and their ends with a learned potential, and not DFT (68 atoms): 11 s on one shared H100.", "rev-vdW-DF2 force constants of an adsorbate by finite differences in our DFT code (68 atoms): 284 s on 16 vCPUs (AMD EPYC)."]}